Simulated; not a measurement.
{"formula": "LaB3O6", "space_group": "C2/c", "property": "point defect", "of": {"defect": "interstitial La"}, "method": {"name": "r²SCAN supercell at one k-point, searched from several starting structures in PBEsol, corrected for its size, and set against HSE06's band edges", "program": "VASP 6.6.1, with our DFT code for the band edges and the permittivity, and pydefect 0.10.1 for the correction", "known_error": "This sort of defect wasn't checked systematically, but donors' levels deeper than 0.1 eV were 0.4 eV from measured ones on average, and anion vacancies' 0.6 eV; formation energies were 0.5 eV off for Schottky and Frenkel pairs, nearly all in halides, and a like calculation of neutral oxygen vacancies was 0.8 eV off."}, "notes": ["Charges from +3 to −1 were calculated, in a supercell of 80 atoms whose images lie 9.9 Å apart. There, at one mean-value k-point, away from Γ, VASP relaxed 13 defect structures with PBEsol, and then, with r²SCAN, the best at each charge that the defect held. A relaxation stops, often at its first step in the second functional, once it is predicted to gain under 4 meV more in the first or 8 meV in the second, and that gain is counted. One that runs out of steps may have up to 50 meV left. The size correction (after Kumagai and Oba) uses a static permittivity of 8.1 to 9.5 by axis.", "The remaining notes are on the crystal's structure and ground state.", "The gap in r²SCAN is typically 20 to 30% too narrow, by our tests."], "caution": "Some of these results are doubtful; see the notes after them.", "structure": {"cell": {"a": 9.943, "b": 8.177, "c": 6.515, "beta": 127.09}, "sites": [["La", "4e", 0, 0.1994, 0.25], ["B", "4e", 0, 0.7784, 0.25], ["B", "8f", 0.2264, 0.4304, 0.08], ["O", "8f", 0.1029, 0.3123, 0.9893], ["O", "8f", 0.1062, 0.1142, 0.7163], ["O", "8f", 0.2012, 0.4162, 0.4957]], "relaxed_in": "r²SCAN", "starting_structure": "a measured one from the Crystallography Open Database"}, "values": {"host_band_gap_eV": 7.39, "stable_charges": null, "transition_levels": [{"charges": "+3/+2", "above_valence_band_eV": 4.22, "below_conduction_band_eV": 3.17}, {"charges": "+2/+1", "above_valence_band_eV": null, "below_conduction_band_eV": null}, {"charges": "+1/0", "above_valence_band_eV": null, "below_conduction_band_eV": null}, {"charges": "0/-1", "above_valence_band_eV": 5.95, "below_conduction_band_eV": 1.44}], "formation_energy_with_fermi_level_at_valence_band_top_eV": {"+3": -5.28, "+2": -1.05, "+1": null, "0": 8.15, "-1": 14.1}, "formation_energy_with_fermi_level_in_mid_gap_eV": 5.81, "growth_for_these_energies": {"favours_the_defect": "most", "chemical_potentials_from_elements_at_0_K_eV": {"La": -3.75}, "in_equilibrium_with": ["the phases into which the crystal would decompose, in its place", "solid LaBO₃ from the Materials Project", "solid La₄B₁₄O₂₇ from the Materials Project", "solid B₆O from the Materials Project"]}, "opposite_growth": {"chemical_potentials_from_elements_at_0_K_eV": {"La": -8.5}, "in_equilibrium_with": ["the phases into which the crystal would decompose, in its place", "O₂ gas at 1000 K and 1 bar", "solid LaBO₃ from the Materials Project", "solid La₄B₁₄O₂₇ from the Materials Project"], "adds_to_formation_energy_eV": 4.75}, "unpaired_electrons": {"+3": 0, "+2": 1, "+1": 0, "0": 1, "-1": 2}, "capture_of_a_carrier": {"charge_before": 2, "captures": "hole", "zero_phonon_line_eV": 4.22, "relaxation_energy_eV": 0.99, "mean_phonon_energy_meV": 66, "huang_rhys_factor": 15.1, "classical_barrier_to_nonradiative_capture_eV": 2.62, "emission_peak_if_radiative_eV": 3.23, "emission_width_at_300_K_eV": 0.65}}, "ground_state": {"method": "r²SCAN", "program": "our DFT code", "energy_above_hull_meV_per_atom": 7, "magnetic_order": "none"}, "notes_on_the_results": {"notes": ["Aligned by the mean electrostatic potential, HSE06's valence-band top lies 0.85 eV below r²SCAN's, and its conduction-band bottom 1.03 eV above r²SCAN's, whose gap is 5.52 eV with the supercell's settings. Unless it is said below, a deep level stays put while those edges move, so its depth changes by that edge's shift.", "At a charge of +3, it has 8 O at 2.26 to 2.72 Å and 3 B at 2.65 to 2.74 Å, and one O atom has moved 1.0 Å away from it. At a charge of +2, with one unpaired electron and 76% of the atoms' spin on two La, it has 7 O at 2.34 to 2.67 Å and 3 B at 2.65 to 2.83 Å, and one O atom has moved 1.2 Å away from it. At a charge of 0, with one unpaired electron and 74% of the atoms' spin on two La, it has 6 O at 2.23 to 2.56 Å and 1 B at 2.69 Å, and 2 B atoms have moved 0.9 to 1.1 Å away from it. At a charge of −1, with two unpaired electrons and 90% of the atoms' spin on three La, it has 7 O at 2.30 to 2.75 Å and 2 B at 2.70 Å, and 2 B atoms have moved 0.9 to 1.2 Å away from it.", "At a charge of +1 it or the atoms near it can rearrange, but the best such structure that was found misses being stable by 0.55 eV where it comes nearest: it has 2 B at 2.23 to 2.72 Å and 8 O at 2.37 to 2.71 Å, and one O atom has moved 0.9 Å away from it.", "These energies put the crystal 7 meV per atom above its competing phases of other formulas, which is within the functional's error, so it is taken as level with them, which narrows the chemical potentials' range or fixes them. From its element at 0 K, whatever else that would form, it costs 3.75 eV less.", "At a charge of +2 the defect can capture a hole from the valence-band top, which frees 4.22 eV. The atoms then move, by 3.3 amu^½ Å in mass-weighted distance, and give 0.99 eV to phonons, so the emission peaks at 3.23 eV. Of that relaxation, 0.49 eV is the correction for the cell's size, mostly for the ions' polarisation beyond it. The motion and its forces are only those within the cell. By the forces that set off that motion, the phonons' mean energy is 66 meV, and so the Huang–Rhys factor is 15. That makes the band 0.60 eV wide at half its height in the cold, and 0.65 eV at 300 K. The two states' parabolas cross 2.6 eV up, which is the classical barrier to capture without light. Any error in HSE06's gap passes into these energies. Stiff modes rule the phonons' mean energy, so the Huang–Rhys factor is a lower bound. The hole is taken from its band's edge, though by this method it first traps itself in this crystal, by 0.64 eV, which would lower the zero-phonon line by as much. In our tests in GaN, this method's emission peaks were 0.15 to 0.9 eV too low.", "Where La has a partly filled d or f shell, its levels are less sure, since r²SCAN misplaces such a shell. Much of the conduction-band bottom lies on La, whose 4f levels r²SCAN misplaces, so the defect's levels are less sure than usual.", "The closed shell at a charge of +1 came out unstable beside a stable open one, from whose structure it wasn't started. So a lower form or spin of it may have been missed, and its energy and levels aren't settled.", "These numbers aren't settled, and are only for information. The charges that came out stable are +3, +2, 0 and −1. With the Fermi level at the valence-band top, the formation energy came out at 4.09 eV at a charge of +1. Counted from the valence-band top, the runs put the level (+2/0) at 4.60 eV.", "O₂ is taken as no richer than at 1000 K and 1 bar, and all else is at 0 K. With the Fermi level less than 1.76 eV above the valence-band top its energy is below zero, so it would form until it had pushed the Fermi level back.", "The size correction reaches 3.1 eV, so the energy at a charge of +3 and +2 is less sure. Each charge's spin was chosen at a k-point that splits degenerate levels, and in PBEsol unless another came close there, so a higher one may be the true one. Only its likeliest places were calculated, so a lower one may have been missed. Only the nearest neighbours are listed, so longer bonds may be left out. HSE06 often makes so wide a gap too narrow, by a few tenths of an eV or, in the widest, by over 2 eV, so levels may lie further from one edge or both than is given, and one just inside the true gap may be missed. The edges' error also passes into the formation energies of charged states, and of those with a shallow or localised carrier.", "Another form of this crystal is 5 meV per atom lower, so this one may be unstable to a distortion that this supercell can't hold."]}, "run_times": {"this_property": ["Our DFT code, r²SCAN single point (20 atoms, 48 k-points): 12 s on 4 vCPUs (AMD EPYC).", "Our DFT code, HSE06 single point with band energies (20 atoms, 3×3×3 k-mesh, bands at 2 k-points): 50 s on 16 vCPUs (AMD EPYC).", "Our DFT code, r²SCAN single point with band energies (20 atoms, 100 k-points, bands at 4 k-points): 13 s on 4 vCPUs (AMD EPYC).", "Our DFT code, r²SCAN DFPT Γ-point phonons, permittivity and Born charges with their ground state (20 atoms, 48 k-points, further k-points of its own for the field's response): 25 s on 16 vCPUs (AMD EPYC).", "pydefect, finite-size charge corrections, 20 runs: 1 to 3 s each on 4 vCPUs, summing to 44 s.", "Its runs, timed or not, include those on the perfect crystal, and any on an element, but not those behind its hull of competing phases."]}}